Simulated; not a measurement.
{"material": "amorphous Ga₀.₇Nb₀.₃O₁.₈ on monolayer MoS₂", "family": "amorphous insulators on monolayer channels", "design": {"channel": "MoS2", "host": "Ga", "guest": "Nb", "share": 0.3, "nitrogen": 0}, "what": "band alignment of amorphous Ga₀.₇Nb₀.₃O₁.₈ and monolayer MoS₂, as the mean of 16 stacks", "method": "A stack is periodic, with one perfect trigonal prismatic sheet of 12 formula units between the two faces of a film of the insulator. The film was melted and quenched alone by the learned potential PET-MAD, with every mass set to 25 u, and four hydrogens on each face, which extra anions balance (two H₂O in an oxide). Restraints kept it within 21 Å, the anions apart, and each hydrogen on an anion near its face. That potential, with D3's dispersion, laid the sheet on the film and set the stack's height. Then r²SCAN+rVV10 relaxed its atoms for up to about eight steps at Γ, and r²SCAN at one other k-point lined up the sheet and the film's middle by the potentials at their atoms. The insulator's edges are medians over 6 cells of the glass alone, which PET-MAD quenched and r²SCAN relaxed. They are from PBE0 with 1/ε∞ of exact exchange, in one snapshot of PET-MAD's zero-point and 300 K vibrations. The sheet is cut from the 2H crystal, as r²SCAN+rVV10 relaxes that. Its edges are the free sheet's in HSE06, each moved as spin–orbit coupling moves r²SCAN's. The code is our DFT code, but for the crystal, the spin–orbit shifts and the glass's ε∞, which are VASP's. The optical permittivity is from r²SCAN in VASP.", "check_against_measurements": {"summary": "This method failed its check, against 20 barriers for holes by photoemission on MoS₂ and WS₂ of one or more layers. A change of insulator was 1.31 eV off (root mean square), where 0.5 was allowed and predicting no change gives 1.28. The values were 1.0 eV off, and the worst, one each of TiO₂ and ZnO, 2.5 eV. Three changes of channel on silica were 0.95 eV off, against 0.57. Six conduction edges by internal photoemission were from 0.4 eV too low to 1.4 eV too high. These figures are from before hydrogen was tethered to the anions in the melt. The channel's gap, which the barrier for electrons subtracts, is unchecked, as are the density, the permittivity and the bonds.", "properties": {}}, "caveats": ["The barriers rest on the dipoles of the film's faces, which the potential and the assumed amount of hydrogen set, and the standard errors leave that out. The potential feels no long-range field, and nothing keeps a film unpolarised. So a stack's barriers are for the film's middle, between faces whose own can differ by 2 eV. An insulator that is grown on a sheet may meet it quite differently, and its screening of the sheet's gap isn't included.", "A stack has a gap if r²SCAN gives it over 0.3 eV at its one k-point. The others are averaged in, and the mean is unsound if they are the majority.", "By our own rule, a cell is partly crystallised if its cations' strongest Bragg peak is over half a perfect crystal's. Glassy ones have 0.15 to 0.4 of it, and some lie between.", "The hybrid's gaps of these glasses can miss those of real films by about 2 eV either way. Silica's is 9.9 eV against a measured 8.9 (Afanas'ev and Stesmans, 2000).", "The quick quench leaves defects in some films, such as molecules of water, or silicon with under four anions."], "percent_of_stacks_with_a_gap": 100.0, "channel_gap_ev": 2.088, "values": {"electron_barrier_ev": 1.098, "hole_barrier_ev": 2.716, "insulator_gap_ev": 5.902, "density_g_cm3": 4.28, "optical_permittivity": 3.36}, "standard_errors_of_sampling": {"electron_barrier_ev": 0.122, "hole_barrier_ev": 0.155, "insulator_gap_ev": 0.158, "density_g_cm3": 0.109, "optical_permittivity": 0.095}, "standard_deviation_between_stacks_ev": 0.416, "with_the_glass_edges_from": {"r2scan": {"electron_barrier_ev": 0.313, "hole_barrier_ev": 1.321}, "hse06": {"electron_barrier_ev": 0.673, "hole_barrier_ev": 2.078}, "dielectric_dependent_pbe0_at_rest": {"electron_barrier_ev": 1.235, "hole_barrier_ev": 2.78}}, "partly_crystallised_but_counted_with_the_rest": {"stacks": "0 of 16", "cells_of_the_glass": "0 of 6"}, "estimate_for_four_sheets": {"how": "No such stack was calculated. Four free sheets' edges are placed by the potentials at their outermost sheet's atoms, in the monolayer's line-up. They are from a 6×6 k-mesh, which can widen the gap by about 0.1 eV.", "electron_barrier_ev": 1.106, "hole_barrier_ev": 3.256, "channel_gap_ev": 1.541}, "definitions": "The barrier for holes is the channel's valence edge less the insulator's, and that for electrons is the insulator's conduction edge less the channel's. By our own rule, the glass's valence edge passes over one filled level for every 20 anions, which in oxides usually puts it 0.2 to 0.7 eV under the highest, and with nitrogen can put it further. Its conduction edge passes over up to as many empty levels that are spread over fewer than ten atoms.", "run_times": ["r²SCAN and HSE06 on the channel in our DFT code, 2 runs (3 to 12 atoms): 8 to 30 s each on 16 vCPUs (AMD EPYC, Intel Xeon).", "melt, quench and vibrations of the glass with PET-MAD, 6 runs (112 atoms): 2,828 to 3,188 s each on 4 vCPUs (AMD EPYC).", "r²SCAN relaxation of the glass in our DFT code, 6 runs (112 atoms): 239 to 652 s each on 16 vCPUs (AMD EPYC).", "levels of the glass in our DFT code, once with HSE06 and twice with dielectric-dependent PBE0, 6 runs (112 atoms): 345 to 724 s each on 16 vCPUs (AMD EPYC, Intel Xeon).", "melt and quench of the film with PET-MAD, 16 runs (135 atoms): 1,476 to 3,249 s each on 4 vCPUs (AMD EPYC, Intel Xeon).", "relaxation of the sheet on the film with PET-MAD and D3, 16 runs (171 atoms): 397 to 659 s each on 4 vCPUs (AMD EPYC, Intel Xeon).", "r²SCAN+rVV10 relaxation of the stack in our DFT code, 16 runs (171 atoms): 58 to 159 s each on 16 vCPUs (AMD EPYC, Intel Xeon)."]}